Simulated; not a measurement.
{"material": "amorphous As₇S₇₃Te₂₀", "nominal_atomic_percent": {"As": 7.0, "S": 73.0, "Te": 20.0}, "how_its_cells_were_made": "A learned potential (a NEP) cooled 6 melts of about 100 atoms (starting temperature 1200 K) at 0.7 K/ps, under 0.3 GPa, and another, PET-MAD, annealed them. VASP, in r²SCAN+rVV10 without spin, then relaxed each glass's atoms and volume at 0 K. The melts were cooled under a load, which was chosen to bring six trial glasses near their measured densities. So fast a quench leaves more disorder than a real glass has, and the composition may really crystallise or unmix.", "cells": 5, "density": {"method": "The volume that VASP's r²SCAN+rVV10 gave after the learned potential's quench.", "known_error": "It was about 4% under the measured density in 32 chalcogenide glasses and films.", "g_per_cm3": 3.17}, "thermal_conductivity": {"method": "Calculated by the harmonic theory of Allen and Feldman, in r²SCAN+rVV10 without spin, by our plane-wave PAW DFT code. That relaxed each cell's atoms again at its volume, to 0.003 eV/Å, and found its force constants by perturbation theory, at 300 eV and Γ. They were interpolated to 4×4×4 wavevectors, with the long-ranged forces of the Born charges. Those forces are left out in cells 4 and 5, where the filled and empty levels at that k-point, which may be a defect's, lie within 0.5 eV, and the levels there are smeared by 0.05 eV. A mode's diffusivity sums its couplings to the others by the heat flux, and we gave that sum's delta function a Gaussian's standard deviation of 0.48 to 0.51 meV, which is four spacings of the lower half of the modes. The modes have Bose–Einstein statistics, and the structure is frozen at every temperature. Anharmonicity, the long free paths of sound waves, any electrons' heat and a film's interfaces are left out.", "known_error": "It usually reads low, and it failed its check on changes. For about 35 chalcogenide glasses and films at room temperature, it gave a median of about 0.75 of the measured value, and 0.6 to 1.15 for eight in ten. Most bulk selenides read about 0.7, as did Ge₂Sb₂Te₅, the best-measured film, while one laboratory's films and two Te-rich glasses mostly read high. It followed the changes among bulk Ge–Ga–Se glasses, but among like tellurides it did worse than assuming none. Other temperatures are unchecked, and many such glasses soften or crystallise below 600 K.", "numerical_tests": "In tests on about ten chalcogenide cells, another k-point moved the value at 300 K by up to 4%, and the recommended 500 eV by about 1% at most. Leaving out the Born charges' forces lowered it by 2 to 6%. VASP's force constants, with our own sum, gave 7% more in one cell. Twice the atoms moved GeSe₂'s by −1 ± 3%.", "cautions": ["Some of these results are doubtful; see the notes after them."], "at_300_k_w_per_m_k": 0.149, "its_standard_error_over_the_cells": 0.0005, "by_cell_at_300_k_w_per_m_k": {"1": 0.148, "2": 0.149, "3": 0.15, "4": 0.149, "5": 0.15}, "thermal_diffusivity_at_300_k_mm2_per_s": 0.113, "by_temperature_w_per_m_k": {"100 K": 0.135, "150 K": 0.143, "200 K": 0.147, "250 K": 0.148, "300 K": 0.149, "400 K": 0.15, "500 K": 0.151, "600 K": 0.151}, "notes_on_the_results": {"cautions": ["In cell 2, some interpolated modes away from Γ are imaginary, and are left out."]}}, "minimum_thermal_conductivity": {"method": "Cahill and Pohl's formula, for comparison, with the speeds of sound from Voigt's averages of VASP's r²SCAN+rVV10 elastic constants. For those a learned potential proposed how the ions follow a strain.", "known_error": "It reads high. For about 35 chalcogenides, the value at 300 K was a median 1.3 times the measured one, and 1.1 to 2.1 for eight in ten. Such cells' Young's moduli average about 14% under the measured ones, so the speeds are probably a little low.", "longitudinal_and_transverse_speeds_km_per_s": [2.38, 1.27], "at_300_k_w_per_m_k": 0.29, "at_high_temperature_w_per_m_k": 0.3}, "thermodynamics": {"method": "Our harmonic sums over the same r²SCAN+rVV10 modes of our DFT code, at constant volume.", "known_error": "They weren't checked against measurements. They leave out anharmonicity, expansion, the glass transition and the configurational entropy.", "heat_capacity_j_per_g_k": {"100 K": 0.273, "150 K": 0.338, "200 K": 0.377, "250 K": 0.401, "300 K": 0.417, "400 K": 0.434, "500 K": 0.443, "600 K": 0.448}, "vibrational_entropy_at_300_k_j_per_k_and_mole_of_atoms": 36.5, "zero_point_energy_mev_per_atom": 36.0}, "vibrations": {"method": "Our sums over the same harmonic r²SCAN+rVV10 modes and Allen–Feldman diffusivities of our DFT code, with the cells pooled. A participation ratio is 1 where all atoms share a mode's energy equally.", "known_error": "They weren't checked against measurements. In four cells of various glasses, VASP's wavenumbers agreed within about 5 cm⁻¹ (root mean square). So small a cell describes the lowest band poorly, and overstates a localised mode's participation ratio.", "columns": ["per cent of the modes", "their mean diffusivity in mm²/s", "per cent of the conductivity at 300 K", "their mean participation ratio at Γ", "per cent of the infrared intensity at Γ, by the Born charges of cells 1, 2 and 3"], "by_wavenumber_per_cm": {"0 to 50": [14.7, 0.315, 45.4, 0.36, 2.5], "50 to 100": [20.2, 0.174, 34.1, 0.4, 7.6], "100 to 150": [14.7, 0.09, 12.7, 0.31, 12.6], "150 to 200": [11.0, 0.046, 4.7, 0.17, 17.9], "200 to 250": [6.8, 0.019, 1.2, 0.09, 10.6], "250 to 300": [7.8, 0.014, 0.9, 0.06, 14.5], "300 to 350": [7.4, 0.011, 0.7, 0.05, 14.2], "350 to 400": [5.2, 0.007, 0.3, 0.05, 6.9], "400 to 450": [4.1, 0.002, 0.1, 0.04, 4.8], "450 to 500": [5.8, 0.003, 0.1, 0.04, 3.5], "500 to 550": [1.7, 0.001, 0.0, 0.03, 2.6], "550 to 600": [0.4, 0.002, 0.0, 0.02, 2.2]}}, "dielectric_response": {"method": "Perturbation theory in r²SCAN+rVV10 by our DFT code, on one shifted k-point, with the ions' part from the harmonic modes at Γ. One soft mode can dominate that part in a cell, so these are medians over cells 1, 2 and 3.", "known_error": "These weren't checked against measurements, and defect levels in a quenched cell's gap can inflate them. In 99 chalcogenide cells the electronic constant was a median 6% above that of a method in VASP, and the static one 9%. In cell 3, the program warned that the k-points may be too few for this response.", "electronic_dielectric_constant": 7.38, "static_dielectric_constant": 12.1, "mean_born_charges_e": {"As": 1.89, "S": -0.56, "Te": 1.36}}, "notes_on_the_results": {"remarks": ["One melt gave no relaxation. The relaxation stalled."]}, "run_times": ["r²SCAN+rVV10 relaxation, perturbation theory with a field and Allen–Feldman sums in our DFT code, 3 runs (98 to 102 atoms): 693 to 1,099 s each on 16 vCPUs (AMD EPYC).", "r²SCAN+rVV10 relaxation, perturbation theory and Allen–Feldman sums in our DFT code, 2 runs (98 to 102 atoms): 482 to 670 s each on 16 vCPUs (AMD EPYC)."]}